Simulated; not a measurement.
{"series": "Sc on C's site in different crystals", "what_changes": "the host, in order of its band gap", "about": "These values are gathered from the members' own records, and the series may have further members that aren't given here. A pair of members is compared in the methods that have both. The methods disagree on it if two put it in opposite orders, each by more than any stated margin, and it's otherwise too close to tell if one is within that margin. Signs are counted likewise. A percentage is null where the mean size is within the margin. Agreement between methods doesn't show that they're right.", "quantities": [{"quantity": "the donor level, at which it stops being positive, in eV below the conduction-band bottom", "methods_and_checks": ["Each member is one guest atom in a supercell at one k-point, corrected for the cell's size, and usually by a larger cell in r²SCAN, which in narrow gaps has four. With VASP its structures were searched for in PBEsol and relaxed in r²SCAN, with rVV10 where that is named. The hybrids HSE06 and DD-RSH-CAM, in our DFT code, start mainly from those and from each other's, and r²SCAN's levels are set against HSE06's band edges, so the three aren't independent. Spin–orbit coupling is left out. Where an element has several sites, members may be on different ones. A value that isn't settled is left out, and the members' own records have further doubts. On 104 measured levels r²SCAN was 14% of the gap off on average, which passed our mark. It missed on 3d metals on a site and in Ge. On 105 measured levels HSE06 was 13% of the gap off on average, which passed our mark. It missed on 3d metals on a site, on interstitials and in Ge. On 98 measured levels DD-RSH-CAM was 16% of the gap off on average, which passed our mark. It missed on 3d metals on a site, on interstitials, in Ge, on single acceptors, on interstitial hydrogen and on 3d metals. The tests of the method as it's run here weren't blind: the calculation, and our rules for which values count, were refined after results on those cases had been seen, though nothing was fitted to them. In earlier blind tests against measurement, all three passed our mark on hydrogen and missed it on single donors, and r²SCAN passed it on 3d metals and missed it on single acceptors. A level in the gap is never negative, so the tally of signs says nothing here."], "members": [{"member": "SiC (F-43m)", "note": "A hydrogen-like model gives it in each method. HSE06 isn't given the part of the larger supercell's change that it has already gained.", "r²SCAN": 0.04, "HSE06": 0.04, "DD-RSH-CAM": 0.04}, {"member": "SiC (P6_3mc)", "note": "It rests on a trapped carrier's orbital in r²SCAN.", "r²SCAN": 0.54, "HSE06": 0.39, "DD-RSH-CAM": 0.45}, {"member": "C (Fd-3m)", "note": "HSE06 isn't given the part of the larger supercell's change that it has already gained.", "r²SCAN": 4.39, "HSE06": 4.59, "DD-RSH-CAM": 4.65}, {"member": "Si2CN4 (Aea2)", "note": "In DD-RSH-CAM a state came from a start with a further trapped hole, which r²SCAN wasn't given.", "r²SCAN": 4.11, "HSE06": 3.99, "DD-RSH-CAM": 4.78}], "agreement": {"margin": 0.05, "all methods": {"on_each_member's_sign": {"agree": 3, "disagree": 0, "too_close_to_tell": 1}, "on_each_pair's_order": {"agree": 5, "disagree": 1}}, "HSE06 against r²SCAN": {"on_each_member's_sign": {"agree": 3, "disagree": 0, "too_close_to_tell": 1}, "on_each_pair's_order": {"agree": 6, "disagree": 0}, "mean_difference": -0.0175, "mean_absolute_difference_as_percent_of_the_mean_size": 5.2, "mean_absolute_difference_in_changes_between_members_as_percent_of_their_mean_size": 7.0}, "DD-RSH-CAM against r²SCAN": {"on_each_member's_sign": {"agree": 3, "disagree": 0, "too_close_to_tell": 1}, "on_each_pair's_order": {"agree": 5, "disagree": 1}, "mean_difference": 0.21, "mean_absolute_difference_as_percent_of_the_mean_size": 11.2, "mean_absolute_difference_in_changes_between_members_as_percent_of_their_mean_size": 15.3}}}, {"quantity": "the acceptor level, at which it turns negative, in eV above the valence-band top", "methods_and_checks": ["Each member is one guest atom in a supercell at one k-point, corrected for the cell's size, and usually by a larger cell in r²SCAN, which in narrow gaps has four. With VASP its structures were searched for in PBEsol and relaxed in r²SCAN, with rVV10 where that is named. The hybrids HSE06 and DD-RSH-CAM, in our DFT code, start mainly from those and from each other's, and r²SCAN's levels are set against HSE06's band edges, so the three aren't independent. Spin–orbit coupling is left out. Where an element has several sites, members may be on different ones. A value that isn't settled is left out, and the members' own records have further doubts. On 104 measured levels r²SCAN was 14% of the gap off on average, which passed our mark. It missed on 3d metals on a site and in Ge. On 105 measured levels HSE06 was 13% of the gap off on average, which passed our mark. It missed on 3d metals on a site, on interstitials and in Ge. On 98 measured levels DD-RSH-CAM was 16% of the gap off on average, which passed our mark. It missed on 3d metals on a site, on interstitials, in Ge, on single acceptors, on interstitial hydrogen and on 3d metals. The tests of the method as it's run here weren't blind: the calculation, and our rules for which values count, were refined after results on those cases had been seen, though nothing was fitted to them. In earlier blind tests against measurement, all three passed our mark on hydrogen and missed it on single donors, and r²SCAN passed it on 3d metals and missed it on single acceptors. A level in the gap is never negative, so the tally of signs says nothing here."], "members": [{"member": "SiC (F-43m)", "note": "None was found in each method. HSE06 isn't given the part of the larger supercell's change that it has already gained."}, {"member": "SiC (P6_3mc)", "note": "None is counted, though there may be one, in r²SCAN.", "HSE06": 2.94, "DD-RSH-CAM": 3.02}, {"member": "C (Fd-3m)", "note": "HSE06 isn't given the part of the larger supercell's change that it has already gained.", "r²SCAN": 2.18, "HSE06": 2.01, "DD-RSH-CAM": 2.21}, {"member": "Si2CN4 (Aea2)", "note": "In DD-RSH-CAM a state came from a start with a further trapped hole, which r²SCAN wasn't given.", "r²SCAN": 2.91, "HSE06": 2.68, "DD-RSH-CAM": 3.85}], "agreement": {"margin": 0.05, "all methods": {"on_each_member's_sign": {"agree": 3, "disagree": 0}, "on_each_pair's_order": {"agree": 2, "disagree": 1}}, "DD-RSH-CAM against HSE06": {"on_each_member's_sign": {"agree": 3, "disagree": 0}, "on_each_pair's_order": {"agree": 2, "disagree": 1}, "mean_difference": 0.483, "mean_absolute_difference_as_percent_of_the_mean_size": 19.0, "mean_absolute_difference_in_changes_between_members_as_percent_of_their_mean_size": 117.2}, "r²SCAN against HSE06": {"on_each_member's_sign": {"agree": 2, "disagree": 0}, "on_each_pair's_order": {"agree": 1, "disagree": 0}, "mean_difference": 0.2, "mean_absolute_difference_as_percent_of_the_mean_size": 8.5, "mean_absolute_difference_in_changes_between_members_as_percent_of_their_mean_size": 9.0}}}, {"quantity": "formation energy from the elements at 0 K, with the Fermi level in mid-gap, in eV", "methods_and_checks": ["The guest comes from its element at 0 K, and any atom that it replaces returns to its own, so no compound limits their chemical potentials. The Fermi level is in the middle of HSE06's gap, and each method has its own lowest charge there. The elements have r²SCAN's structures and magnetic orders in each method, but for weak moments and moves worth under 0.05 eV, and any change that r²SCAN found in a larger supercell is added in each. Unless it's noted otherwise, the r²SCAN and rev-vdW-DF2 values are VASP's, shifted by our DFT code's difference from it on single points in r²SCAN. The HSE06 value comes from the same code and supercells as its levels, with no dispersion forces. The rev-vdW-DF2 value comes from single points in VASP on r²SCAN's structures and spins, at each charge within 0.5 eV of the lowest in r²SCAN. HSE06's and rev-vdW-DF2's formation energies haven't been checked against measurements."], "members": [{"member": "SiC (F-43m)", "note": "The charge in mid-gap is +2 in r²SCAN, +1 in HSE06, +1 in rev-vdW-DF2. HSE06's value rests on elemental Sc, and a hybrid is poorly suited to a metal with partly filled d bands. HSE06 isn't given the part of the larger supercell's change that it has already gained.", "r²SCAN": 7.44, "HSE06": 7.37, "rev-vdW-DF2": 6.92}, {"member": "SiC (P6_3mc)", "note": "HSE06's value rests on elemental Sc, and a hybrid is poorly suited to a metal with partly filled d bands.", "r²SCAN": 7.45, "HSE06": 7.35, "rev-vdW-DF2": 6.9}, {"member": "C (Fd-3m)", "note": "HSE06's value rests on elemental Sc, and a hybrid is poorly suited to a metal with partly filled d bands. HSE06 isn't given the part of the larger supercell's change that it has already gained.", "r²SCAN": 11.47, "HSE06": 11.53, "rev-vdW-DF2": 11.21}, {"member": "Si2CN4 (Aea2)", "note": "The charge in mid-gap is 0 in r²SCAN, −1 in rev-vdW-DF2. In DD-RSH-CAM a state came from a start with a further trapped hole, which r²SCAN wasn't given.", "r²SCAN": 0.56, "rev-vdW-DF2": 0.25}], "agreement": {"margin": 0.1, "all methods": {"on_each_member's_sign": {"agree": 4, "disagree": 0}, "on_each_pair's_order": {"agree": 5, "disagree": 0, "too_close_to_tell": 1}}, "rev-vdW-DF2 against r²SCAN": {"on_each_member's_sign": {"agree": 4, "disagree": 0}, "on_each_pair's_order": {"agree": 5, "disagree": 0, "too_close_to_tell": 1}, "mean_difference": -0.41, "mean_absolute_difference_as_percent_of_the_mean_size": 6.1, "mean_absolute_difference_in_changes_between_members_as_percent_of_their_mean_size": 3.3}, "HSE06 against r²SCAN": {"on_each_member's_sign": {"agree": 3, "disagree": 0}, "on_each_pair's_order": {"agree": 2, "disagree": 0, "too_close_to_tell": 1}, "mean_difference": -0.0367, "mean_absolute_difference_as_percent_of_the_mean_size": 0.9, "mean_absolute_difference_in_changes_between_members_as_percent_of_their_mean_size": 4.0}}}]}